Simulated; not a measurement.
{"formula": "EuGa2Sb2O7", "space_group": "R32", "property": "Bader charges", "method": {"name": "r²SCAN, with Bader's analysis of the density", "program": "our DFT code", "known_error": "In our tests on over 100 crystals, our DFT code's and VASP's mean charges of an element differed by 0.01 e in the median, and by about 0.3 e at most, in perchlorates, where our DFT code's match a calculation with all the electrons."}, "notes": ["Sites are numbered by element in the order of the structure's list, and are given only where an element's atoms differ by 0.05 e or more.", "A Bader charge is not an oxidation state: in a salt it's usually smaller, and in an alloy it also counts how the atoms share the space.", "Our own script averages the atoms' charges, and gives any maximum of the density on a bond between two like atoms of a non-metal or metalloid to those atoms.", "The values leave out spin–orbit coupling.", "The remaining notes are on the crystal's structure and ground state.", "r²SCAN can make the volume of a compound of divalent Eu 5% too small.", "r²SCAN puts europium's filled 4f states too high, so the real gap may be much wider than r²SCAN's.", "r²SCAN can choose the wrong magnetic order, or give one to a crystal that really has none."], "caution": "The crystal's structure or ground state is in some doubt; see the notes after the results.", "structure": {"cell": {"a": 5.402, "c": 23.702}, "sites": [["Eu", "3a", 0, 0, 0], ["Ga", "6c", 0, 0, 0.4242], ["Sb", "6c", 0, 0, 0.2227], ["O", "3b", 0, 0, 0.5], ["O", "18f", 0.0108, 0.3797, 0.9348]], "relaxed_in": "r²SCAN", "starting_structure": "a calculated one from the Alexandria database"}, "values": {"mean_charges_e": {"Eu": 1.75, "Ga": 1.93, "Sb": 1.84, "O": -1.33}, "charges_of_unlike_sites_e": {"O1": -1.38, "O2": -1.32}, "mean_basin_volumes_Å3": {"Eu": 19.8, "Ga": 8.8, "Sb": 23.3, "O": 16.5}}, "ground_state": {"method": "r²SCAN", "program": "our DFT code", "energy_above_hull_meV_per_atom": 77, "magnetic_order": "ferromagnetic", "kind_of_order_is_decided_in_this_method": false}, "notes_on_the_results": {"notes": ["The remaining notes are on the crystal's structure and ground state.", "Going by its formulas, the lowest mixture of competing phases holds more trivalent Eu than the crystal does. r²SCAN binds that ion too weakly, and so puts the crystal too low against that mixture.", "The magnetic order is undecided, since the lowest states are too close to rank with confidence."]}, "run_times": {"this_property": ["Our DFT code, r²SCAN single point with Bader charges (12 atoms, 196 k-points, spin-polarised): 2.8 min on 4 vCPUs (Intel Xeon)."]}}